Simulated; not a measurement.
{"material": "amorphous SiO₂/largely crystalline HfO₂ with an oxide layer of Pr, at 3.6×10¹⁴ cations/cm²", "family": "thinner and thicker dipole layers between amorphous silica and largely crystalline hafnia", "design": {"dopant": "Pr", "codopant": null, "share": 50, "cations": 4}, "added_cations_1e14_per_cm2": {"Pr": 3.63}, "method": "Learned potentials made this structure. NEP89 quenched the two films, and PET-MAD relaxed them, and then, with every mass set to 25 u, melted the middle of the stack at 5000 K, held it at 3200 K for 4.5 ps, cooled it to 1400 K in 9 ps and then to 100 K, and relaxed it. r²SCAN in our DFT code at 500 eV (PAW, Γ point, dipole correction) then relaxed it for up to 12 steps, towards 0.12 eV/Å. Atoms tagged 0 stayed where the potentials put them, and those tagged 2 moved as one body. The undoped stacks' and crystalline oxides' values were calculated beforehand in our DFT code, with the same PAW files. A threshold shift is the vacuum step of a blank, which is the same stack with a layer of HfO₂, less this stack's. The learned potential is poor for open 4f shells, so it melted La in place of Pr, and only the DFT relaxation tells the two apart. There Pr is trivalent, with its 4f electrons held in the core, so their levels are left out of the gap. The blank's layer has as many cations as this one. What HSE06 adds to the blank is taken from a blank with eight. No cell was tested for whether bonds still join the silica to the hafnia.", "check_against_measurements": "At this dose the method failed its check. With La, Al and Y, mean shifts from the blank were 0.165 V off, where predicting no shift gives 0.166, though the three came out in the measured order. From the stack with no layer, which wasn't the check's zero, they were 0.05 V off. The measured values were interpolated or scaled from other doses, and the other elements and quantities are unchecked at this one. No measured shift was compared for Pr.", "limits": "There is no silicon channel, gate metal or fixed charge, and the layer was put at the interface by hand. The potentials have no explicit long-range electrostatics. PET-MAD's energies favour large dipoles more than r²SCAN's do, so it probably exaggerates differences between layers. The slab's free faces can set its gap. The melt's height is fixed by an assumed volume for each oxide, which the added thickness mostly repeats.", "note": "This is one small glass. Its step scatters from glass to glass by 0.6 to 1.2 V, depending on the layer, so only the mean of many is a prediction. A state's shares are as our DFT code divides it among the atoms, and another division would give other shares.", "caution": "Some of these results are doubtful; see the notes after them.", "zero_of_the_shifts": "The blank only adds HfO₂ to HfO₂, which should shift nothing, yet its vacuum step lies 0.21 ± 0.05 V from that of the stack with no layer, for an unknown cause. So the zero of these shifts is unsure by about that much, and those from the blank were mostly more negative than the measured ones.", "threshold_shift_of_all_cells_V": {"mean": -0.309, "standard_error": 0.072, "cells": 127, "mean_from_the_stack_with_no_layer": -0.095}, "r2SCAN": {"vacuum_step_hafnia_less_silica_eV": 0.033, "slab_gap_eV": 4.087, "highest_filled_state_shares": {"O": 0.95, "Si": 0.0, "Hf": 0.05, "Pr": 0.0}, "lowest_empty_state_shares": {"O": 0.63, "Si": 0.09, "Hf": 0.21, "Pr": 0.08}, "threshold_shift_V": -0.546, "largest_force_left_eV_per_angstrom": 2.576, "dopants": {"Pr": {"effective_coordination_number": 5.92, "oxygen_bond_angstrom": 2.407, "share_of_its_oxygens_on_Si": 0.27, "share_of_its_oxygens_on_Hf": 0.85}}, "Si_O_Si_bridges": 46, "oxygens_on_one_Si": 5, "O_O_bonds": 0}, "structure_from_the_learned_potentials": {"cell_angstrom": [10.5, 10.5, 28.0], "elements": "O O O Si O O Si O O Si Si Si O O Si Si O Si O Si O Si Si Si O O Si O Si O O O Si Si O O Si O O Si O O Si O O O O O O O O O O Si O Si Si O O Si O O O O O O O O Si O O O O Hf Hf O O O O O O O O Hf Hf O O Hf O O O Hf O O O O Hf Hf O O O O Hf O Hf O O O Hf O Hf Hf O O O O O Hf Hf Hf O O O Hf Hf O O Hf O Hf O O O Hf O Hf O O O O Hf O Hf O O O Pr O O Pr Pr O Pr O", "tags": "0110111100111100010000100000110111010111101111010000110011100111100010102121122122212112121111111122221112222122121112211221221112222211211222111111111111", "positions_angstrom": [[9.99, 1.163, 5.382], [6.95, 0.788, 11.133], [4.709, 8.762, 13.708], [6.334, 0.602, 7.172], [10.299, 8.057, 9.303], [7.779, 5.098, 12.443], [7.037, 3.78, 11.82], [0.507, 9.248, 11.418], [8.33, 4.993, 7.874], [7.31, 4.896, 9.138], [0.066, 1.706, 9.285], [4.25, 8.647, 9.826], [8.429, 9.371, 10.446], [0.639, 2.719, 10.405], [10.016, 8.405, 7.762], [2.273, 7.023, 6.992], [2.165, 5.665, 6.094], [7.724, 6.536, 11.642], [5.89, 4.426, 8.458], [10.462, 2.546, 6.171], [2.137, 4.033, 8.163], [7.879, 7.685, 5.948], [4.062, 3.633, 11.079], [8.198, 4.75, 6.258], [9.816, 9.944, 7.262], [5.176, 10.099, 6.62], [4.969, 8.501, 6.842], [7.59, 0.715, 6.153], [6.739, 1.012, 12.736], [7.288, 6.234, 10.08], [8.616, 7.689, 7.386], [5.408, 3.972, 11.922], [1.114, 3.86, 11.476], [9.731, 8.478, 10.747], [2.608, 6.528, 8.517], [7.545, 3.709, 10.27], [9.007, 10.452, 5.936], [2.713, 3.591, 12.01], [3.823, 4.785, 10.005], [7.84, 0.27, 9.901], [7.296, 0.046, 13.84], [3.49, 7.952, 6.397], [5.018, 7.537, 12.649], [6.645, 7.412, 12.461], [9.053, 1.293, 9.665], [5.013, 0.887, 12.686], [8.546, 9.016, 5.185], [0.206, 3.988, 12.743], [6.987, 0.029, 8.537], [0.841, 7.789, 7.041], [8.214, 6.169, 5.415], [1.482, 3.083, 5.81], [4.482, 7.678, 11.104], [4.224, 0.725, 11.224], [6.249, 7.796, 6.104], [5.566, 3.624, 7.059], [2.412, 5.153, 9.303], [9.183, 7.247, 11.65], [1.049, 0.412, 9.423], [2.477, 4.132, 6.578], [10.492, 2.224, 7.754], [7.417, 2.542, 12.795], [2.696, 0.246, 11.59], [2.64, 8.906, 9.714], [4.837, 10.107, 10.249], [5.664, 2.043, 7.372], [4.088, 3.887, 6.431], [4.992, 8.235, 8.43], [1.7, 9.944, 10.539], [6.736, 4.058, 6.011], [1.293, 5.167, 10.472], [9.41, 3.754, 5.828], [3.582, 0.437, 20.801], [8.578, 0.367, 18.546], [2.169, 5.694, 21.286], [2.497, 9.146, 15.091], [2.352, 9.179, 19.172], [8.79, 2.196, 22.766], [8.792, 9.191, 22.767], [2.409, 5.584, 19.072], [1.054, 0.445, 21.001], [6.305, 3.946, 21.001], [0.732, 9.195, 22.813], [8.707, 7.574, 18.48], [10.086, 0.444, 22.393], [10.466, 0.811, 18.33], [5.076, 0.339, 15.979], [2.17, 9.194, 21.286], [7.513, 0.877, 16.9], [8.791, 5.696, 22.768], [5.656, 2.772, 14.841], [8.69, 3.916, 18.676], [7.808, 2.208, 19.181], [4.91, 4.169, 16.913], [7.749, 5.696, 19.056], [7.499, 3.935, 16.998], [3.742, 7.538, 18.702], [6.058, 2.296, 16.652], [8.833, 7.439, 20.809], [3.54, 9.192, 22.759], [8.834, 0.44, 20.81], [0.731, 2.195, 22.814], [3.467, 7.342, 15.146], [2.469, 0.616, 17.131], [3.678, 3.946, 18.625], [6.306, 0.447, 21.001], [3.58, 3.941, 20.803], [1.052, 3.944, 20.998], [4.833, 7.444, 22.388], [2.52, 7.374, 17.103], [7.422, 9.195, 21.294], [2.168, 2.195, 21.286], [7.656, 9.186, 19.24], [5.979, 2.194, 22.814], [4.987, 5.863, 18.846], [7.582, 7.152, 16.893], [10.177, 5.353, 15.874], [4.833, 0.443, 22.387], [10.086, 3.944, 22.392], [1.109, 2.195, 17.386], [2.443, 2.272, 19.191], [1.055, 7.444, 21.0], [6.307, 7.446, 21.003], [6.234, 5.69, 17.317], [4.833, 3.944, 22.387], [5.98, 5.694, 22.815], [4.806, 9.189, 18.359], [3.743, 0.378, 18.656], [4.885, 2.048, 18.351], [7.42, 2.195, 21.293], [3.538, 2.192, 22.757], [3.54, 5.696, 22.758], [0.733, 5.693, 22.813], [10.086, 7.443, 22.392], [5.083, 7.055, 16.27], [1.181, 5.597, 17.079], [3.582, 7.44, 20.802], [2.386, 3.814, 17.015], [0.044, 3.89, 18.148], [8.831, 3.943, 20.81], [7.421, 5.695, 21.295], [5.98, 9.196, 22.814], [3.751, 0.143, 14.559], [0.061, 2.178, 15.758], [9.128, 9.252, 17.245], [0.05, 7.065, 18.079], [6.921, 9.321, 15.837], [2.292, 5.761, 15.231], [4.246, 2.146, 10.457], [9.44, 3.718, 14.652], [0.988, 9.251, 17.117], [2.815, 1.784, 14.468], [3.627, 3.85, 14.606], [4.287, 6.326, 13.445]]}, "structure_after_r2SCAN": {"cell_angstrom": [10.5, 10.5, 28.0], "elements": "O O O Si O O Si O O Si Si Si O O Si Si O Si O Si O Si Si Si O O Si O Si O O O Si Si O O Si O O Si O O Si O O O O O O O O O O Si O Si Si O O Si O O O O O O O O Si O O O O Hf Hf O O O O O O O O Hf Hf O O Hf O O O Hf O O O O Hf Hf O O O O Hf O Hf O O O Hf O Hf Hf O O O O O Hf Hf Hf O O O Hf Hf O O Hf O Hf O O O Hf O Hf O O O O Hf O Hf O O O Pr O O Pr Pr O Pr O", "tags": "0110111100111100010000100000110111010111101111010000110011100111100010102121122122212112121111111122221112222122121112211221221112222211211222111111111111", "positions_angstrom": [[9.99, 1.163, 5.382], [6.831, 1.001, 11.16], [4.916, 8.673, 13.699], [6.334, 0.602, 7.172], [10.229, 8.134, 9.316], [7.82, 5.11, 12.405], [7.083, 3.792, 11.769], [0.471, 9.312, 11.407], [8.33, 4.993, 7.874], [7.31, 4.896, 9.138], [0.011, 1.675, 9.272], [4.218, 8.675, 9.781], [8.343, 9.458, 10.556], [0.636, 2.656, 10.397], [10.016, 8.405, 7.762], [2.273, 7.023, 6.992], [2.165, 5.665, 6.094], [7.793, 6.541, 11.587], [5.89, 4.426, 8.458], [10.462, 2.546, 6.171], [2.137, 4.033, 8.163], [7.879, 7.685, 5.948], [4.104, 3.632, 10.954], [8.198, 4.75, 6.258], [9.816, 9.944, 7.262], [5.176, 10.099, 6.62], [4.969, 8.501, 6.842], [7.59, 0.715, 6.153], [6.503, 1.19, 12.852], [7.307, 6.238, 10.051], [8.616, 7.689, 7.386], [5.444, 3.929, 11.831], [1.155, 3.819, 11.411], [9.673, 8.576, 10.762], [2.608, 6.528, 8.517], [7.608, 3.712, 10.239], [9.007, 10.452, 5.936], [2.765, 3.561, 11.902], [3.856, 4.844, 9.96], [7.725, 0.353, 9.984], [7.224, 0.058, 13.684], [3.49, 7.952, 6.397], [5.138, 7.542, 12.554], [6.747, 7.424, 12.4], [8.992, 1.315, 9.67], [4.82, 0.814, 12.537], [8.546, 9.016, 5.185], [0.284, 4.038, 12.688], [6.987, 0.029, 8.537], [0.841, 7.789, 7.041], [8.214, 6.169, 5.415], [1.482, 3.083, 5.81], [4.548, 7.751, 11.05], [4.143, 0.755, 11.052], [6.249, 7.796, 6.104], [5.566, 3.624, 7.059], [2.423, 5.16, 9.285], [9.234, 7.259, 11.607], [0.954, 0.353, 9.313], [2.477, 4.132, 6.578], [10.492, 2.224, 7.754], [7.466, 2.635, 12.826], [2.605, 0.349, 11.398], [2.598, 8.87, 9.691], [4.768, 10.17, 10.063], [5.664, 2.043, 7.372], [4.088, 3.887, 6.431], [4.992, 8.235, 8.43], [1.642, 9.943, 10.455], [6.736, 4.058, 6.011], [1.296, 5.132, 10.43], [9.41, 3.754, 5.828], [3.97, 0.424, 20.164], [8.942, 0.365, 17.944], [2.557, 5.681, 20.649], [2.59, 9.213, 14.649], [2.797, 9.223, 18.522], [9.178, 2.182, 22.129], [9.18, 9.178, 22.13], [2.726, 5.558, 18.48], [1.442, 0.432, 20.364], [6.693, 3.933, 20.364], [1.12, 9.182, 22.176], [8.976, 7.538, 17.847], [10.474, 0.431, 21.756], [10.873, 0.667, 17.787], [5.137, 0.28, 16.078], [2.558, 9.181, 20.65], [7.695, 0.803, 16.412], [9.179, 5.683, 22.131], [5.527, 2.115, 14.33], [9.167, 3.956, 17.903], [8.296, 2.262, 18.5], [5.181, 4.117, 16.195], [8.08, 5.641, 18.399], [7.674, 3.808, 16.324], [4.167, 7.484, 18.098], [6.291, 2.183, 16.182], [9.221, 7.426, 20.172], [3.928, 9.179, 22.122], [9.222, 0.426, 20.173], [1.12, 2.182, 22.177], [3.495, 7.382, 14.813], [2.746, 0.584, 16.48], [4.032, 3.87, 18.05], [6.694, 0.434, 20.364], [3.968, 3.928, 20.166], [1.44, 3.931, 20.361], [5.221, 7.431, 21.751], [2.702, 7.398, 16.691], [7.81, 9.182, 20.657], [2.556, 2.182, 20.649], [8.004, 9.168, 18.602], [6.368, 2.181, 22.178], [5.311, 5.682, 18.328], [7.766, 7.083, 16.27], [9.914, 5.036, 16.376], [5.221, 0.43, 21.75], [10.474, 3.93, 21.755], [1.403, 2.179, 16.869], [2.825, 2.195, 18.547], [1.443, 7.43, 20.363], [6.695, 7.433, 20.366], [6.513, 5.601, 16.779], [5.221, 3.931, 21.75], [6.368, 5.681, 22.178], [5.289, 9.075, 17.99], [4.163, 0.286, 17.987], [5.268, 2.132, 17.916], [7.808, 2.182, 20.656], [3.926, 2.179, 22.12], [3.928, 5.682, 22.121], [1.121, 5.68, 22.176], [10.474, 7.43, 21.755], [5.128, 7.026, 16.019], [1.408, 5.578, 16.856], [3.97, 7.427, 20.165], [2.673, 3.82, 16.471], [0.642, 3.723, 18.018], [9.219, 3.93, 20.173], [7.809, 5.682, 20.658], [6.368, 9.183, 22.177], [3.701, 0.42, 14.568], [-0.074, 2.27, 15.598], [9.376, 9.195, 16.596], [0.398, 7.199, 17.716], [6.941, 9.221, 15.573], [2.156, 5.827, 14.855], [4.251, 2.181, 10.283], [9.375, 3.787, 14.451], [1.208, 9.242, 16.671], [2.626, 1.98, 14.314], [3.704, 3.97, 14.297], [4.384, 6.254, 13.221]]}, "notes_on_the_results": {"known_limit": "Where our DFT code holds a lanthanide's 4f shell in the core, it uses pslibrary's PAW files with an added f projector. That projector was set by agreement with VASP, so a repeat in VASP isn't wholly independent. "}, "run_times": ["melt and quench of 2 cells with the learned potential PET-MAD, 64 runs (154 atoms): 2,975 to 7,373 s each on 4 vCPUs (AMD EPYC, Intel Xeon).", "r²SCAN relaxation in our DFT code, 128 runs (154 atoms): 126 to 710 s each on 16 vCPUs (AMD EPYC, Intel Xeon).", "HSE06 single point in our DFT code, 4 runs (154 atoms): 412 to 942 s each on 16 vCPUs (AMD EPYC, Intel Xeon)."]}